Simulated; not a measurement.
{"formula": "Zn2Mo3O8", "space_group": "P6_3mc", "property": "relaxed structure and ground state", "method": {"name": "r²SCAN", "program": "VASP 6.6.1", "in_general": "The crystal is relaxed with density functional theory in VASP, a plane-wave PAW code, using r²SCAN, a meta-GGA functional, with spin. DFT starts from a learned potential's guess (PET-MAD or PET-OMat) where that lies near the starting structure, and from the starting structure too where the guess goes far. A few collinear magnetic orders are tried wherever a moment survives, and the relaxation keeps the starting symmetry unless such an order lowers it. All this is at 0 K, for perfectly ordered crystals, without zero-point energy, spin–orbit coupling, a Hubbard U or long-range dispersion forces. VASP gives the energies, forces and stresses, and our own optimiser moves the atoms and the cell, with the stress corrected for the finite cutoff."}, "values": {"volume_Å3_per_atom": 10.99, "density_g_per_cm3": 6.35, "formation_energy_eV_per_atom": -2.004, "cohesive_energy_eV_per_atom": 5.25, "band_gap_eV": 1.92, "least_direct_gap_eV": 1.94, "magnetic_order": "none"}, "structure": {"cell": {"a": 5.764, "c": 9.936}, "sites": [["Zn", "2b", "1/3", "2/3", 0], ["Zn", "2b", "1/3", "2/3", 0.433], ["Mo", "6c", 0.1453, 0.8547, 0.6989], ["O", "2a", 0, 0, 0.057], ["O", "2b", "1/3", "2/3", 0.8044], ["O", "6c", 0.1665, 0.8335, 0.3159], ["O", "6c", 0.4883, 0.5117, 0.584]], "relaxed_in": "r²SCAN", "starting_structure": "a measured one from the Crystallography Open Database", "before_relaxation": {"space_group": "P6_3mc", "cell": {"a": 5.784, "c": 9.9}, "sites": [["Zn", "2b", "1/3", "2/3", 0], ["Zn", "2b", "1/3", "2/3", 0.4353], ["Mo", "6c", 0.146, 0.854, 0.6986], ["O", "2a", 0, 0, 0.0567], ["O", "2b", "1/3", "2/3", 0.8034], ["O", "6c", 0.1672, 0.8328, 0.3152], ["O", "6c", 0.4884, 0.5116, 0.5823]]}}, "measured": ["Measured at an unlisted temperature: a = 5.784 Å and c = 9.900 Å (Abe et al., Journal of Solid State Chemistry, 2009; COD 1563740). The relaxed volume is 0.3% smaller. In the measured cell, the relaxed fractional coordinates put every atom within 0.03 Å of its measured place."], "notes_on_the_results": {"notes": ["Relaxed Zn₂Mo₃O₈: space group P6_3mc, 26 atoms in the primitive cell, 10.99 Å³ per atom, 6.35 g/cm³", "Neighbours: Zn1 has 4 O (1 at 1.94 and 3 at 1.97 Å) [ZnO₄ tetrahedron, angles 103 to 115°]. Zn2 has 6 O (3 at 2.03 and 3 at 2.16 Å) [ZnO₆ octahedron, angles 77 to 96°]. Mo has 6 O at 1.95 to 2.15 Å and 2 Mo at 2.51 Å [MoO₆ octahedron, uneven bonds, angles 79 to 101°]. O1 has 3 Mo at 2.02 Å. O2 has 1 Zn at 1.94 Å and 3 Mo at 2.15 Å. O3 has 2 Mo at 1.95 Å and 1 Zn at 2.03 Å. O4 has 2 Zn at 1.97 and 2.16 Å and 2 Mo at 2.08 Å. The shortest Zn–Mo distance is 3.24 Å and Zn–Zn 3.39 Å.", "Formation energy: −2.004 eV per atom, from hcp Zn (space group P6_3/mmc), bcc Mo (space group Im-3m) and O₂ molecules.", "Magnetism: no moments survive from a start with parallel spins.", "Band gap (r²SCAN): 1.92 eV, indirect, from a point near k = (0.33, 0.19, 0) to M. At their nearest, the two edges' k-points lie 0.23 Å⁻¹ apart. The least direct gap is 1.94 eV, at M. Here k is in the reciprocal axes of the conventional cell."]}, "run_times": {"this_calculation": ["The learned potential PET-MAD, first guess at the structure, which DFT may not use (26 atoms): 13 s on 4 vCPUs (AMD EPYC).", "VASP, r²SCAN single point, 2 runs (26 atoms): 10 min (75 k-points) and 14 min (32 k-points, spin-polarised, light settings) on 4 vCPUs (AMD EPYC).", "The learned potential PET-OMat, finite-difference Hessian to precondition DFT's relaxation (26 atoms): 11 s on 4 vCPUs (AMD EPYC).", "VASP, r²SCAN relaxation (26 atoms, 32 k-points, 3 steps): 10 min on 16 vCPUs (AMD EPYC).", "VASP, r²SCAN single point with band energies (26 atoms, 48 k-points, bands at 74 k-points): 13 min on 16 vCPUs (AMD EPYC).", "Together these used 7.9 vCPU-hours."]}}